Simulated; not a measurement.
{"material": "amorphous Zn₄₀Sn₃₃Ga₂₇ oxide", "family": "amorphous oxide semiconductors", "design": {"base": "Sn", "second": "Ga", "second_percent": 27, "third": "Zn", "third_percent": 40, "fourth": null, "fourth_percent": 0}, "nominal_atomic_percent": {"Ga": 10.95, "O": 59.43, "Sn": 13.39, "Zn": 16.23}, "method": "One cell of this glass, which learned potentials quenched from the melt and DFT then relaxed. One cell's values scatter about the glass's. Springs kept the hot anions from pairing. So fast a quench leaves more disorder than a real glass has, and the composition may really crystallise or unmix. VASP then calculated the cells in r²SCAN+rVV10 at one k-point, without spin. A cell counts as relaxed if no force is over 0.15 eV/Å. A learned potential proposes how the ions follow a strain or a field, and directions in which it slides are pinned. That can leave one cell's modulus a fifth too high. The moduli are Voigt's averages, an upper bound. Neighbours are counted within 1.32 times the cation's usual distance to its three nearest anions, and their means are over the cations. The mean bond length averages each kind of bond's median. The formation energy is from the elements' crystals and molecules, whose runs had their own cutoff and k-meshes, with no correction. The electrons' responses are plain r²SCAN's. The spectrum is of independent electrons on a finer mesh, with the empty bands raised by HSE06's shift. Tauc's line is fitted where α is 30,000 to 200,000 per cm, and no gap is given where it ends well below the cells' lowest transitions. The index is at 633 nm, from ε∞ in a finite field, with that spectrum's dispersion.", "check_against_measurements": {"summary": "Against measurements on dense films and bulk glasses of oxides and oxynitrides, this method's mean error, and its root-mean-square error in a change, were: density 1% low and 5% (45 cases); Young's modulus 18% low and 21% (29 cases); index 1% high and 3% (34 cases); dielectric constant κ 3% low and 37% (76 cases); Tauc gap 13% low and 23% (31 cases, and 1 with no value). Over amorphous materials of all sorts, they were 1% high and 2% for 50 bond lengths, and 1% high and 13% for 53 coordination numbers. No formation energy or thermal conductivity was compared.", "properties": {"density": {"bar": "met", "least_change_taken_as_resolved": "12%"}, "Young's modulus": {"bar": "missed, with an error in a change of 21% (23% among films), against a bar of 11% and 64% for predicting no change", "least_change_taken_as_resolved": "26%"}, "refractive index": {"bar": "missed, with an error in a change of 4.1% among films, against a bar of 3.5% and 19% for predicting no change", "least_change_taken_as_resolved": "7%"}, "dielectric constant κ": {"bar": "missed, with an error in a change of 37% (45% among films), against a bar of 15% and 90% for predicting no change", "least_change_taken_as_resolved": "57%"}, "mean bond length": {"bar": "missed, with an error in a change of 2.7% among films, against a bar of 2% and 22% for predicting no change", "least_change_taken_as_resolved": "4%"}, "mean coordination number": {"bar": "missed, with an error in a change of 13% (15% among films), against a bar of 10% and 69% for predicting no change", "least_change_taken_as_resolved": "17%"}}}, "atoms_in_the_cell": {"Ga": 10, "O": 57, "Sn": 13, "Zn": 16}, "density_g_per_cm3": 5.932, "youngs_modulus_gpa": 99.713, "mean_coordination": 4.897, "mean_bond_length_angstrom": 1.997, "formation_energy_ev_per_atom": -1.745, "bulk_modulus_gpa": 107.502, "shear_modulus_gpa": 37.057, "failures": [], "structure_from_the_learned_potential": {"cubic_cell_side_angstrom": 10.57, "positions_angstrom": {"Ga": [[4.47, 8.136, 2.59], [5.555, 7.14, 7.939], [1.554, 4.043, 9.52], [4.39, 3.512, 0.011], [4.702, 0.153, 3.99], [0.443, 1.225, 9.249], [8.208, 4.763, 2.96], [6.101, 9.561, 9.483], [1.535, 8.796, 1.411], [9.955, 5.693, 5.462]], "O": [[9.482, 1.406, 10.54], [3.891, 2.087, 9.527], [8.075, 5.401, 9.959], [3.962, 9.098, 4.526], [1.771, 0.003, 9.618], [6.323, 8.432, 6.845], [9.226, 7.913, 9.758], [3.31, 5.105, 2.975], [0.84, 6.79, 5.621], [10.058, 0.042, 8.189], [2.661, 8.209, 0.074], [0.786, 9.605, 4.422], [9.208, 5.898, 7.173], [1.088, 7.487, 8.391], [1.249, 2.628, 3.019], [3.344, 1.346, 4.192], [9.484, 1.37, 2.969], [4.087, 2.67, 1.672], [6.362, 2.536, 0.219], [3.74, 7.241, 8.408], [2.259, 10.5, 1.825], [4.386, 9.975, 8.786], [2.57, 1.355, 7.149], [5.39, 2.871, 7.041], [6.57, 4.653, 2.079], [2.675, 3.89, 5.313], [3.539, 6.742, 5.699], [5.093, 9.823, 2.306], [6.741, 0.376, 8.356], [5.422, 0.52, 5.859], [6.281, 7.733, 9.568], [9.288, 8.899, 6.406], [10.368, 9.455, 1.496], [2.083, 9.226, 6.71], [8.796, 6.076, 4.111], [0.074, 5.096, 9.696], [6.217, 1.319, 3.442], [7.886, 3.467, 4.3], [0.476, 1.407, 5.569], [2.332, 4.474, 7.856], [5.136, 3.74, 4.402], [7.923, 3.075, 8.322], [2.579, 7.802, 2.802], [8.05, 1.273, 5.799], [4.854, 6.86, 1.24], [5.329, 4.945, 9.829], [5.753, 5.576, 7.041], [7.95, 9.446, 3.631], [2.818, 4.767, 0.133], [10.406, 3.89, 5.599], [8.051, 6.863, 1.625], [7.292, 10.291, 0.252], [0.361, 2.834, 8.279], [5.786, 7.202, 3.712], [0.58, 6.871, 1.472], [1.276, 2.463, 0.106], [9.543, 4.262, 1.756]], "Sn": [[7.652, 1.637, 9.663], [2.546, 8.933, 8.768], [9.629, 6.217, 0.431], [4.445, 1.192, 7.721], [0.338, 10.179, 6.433], [2.22, 8.065, 4.839], [3.186, 3.201, 3.47], [9.438, 2.302, 4.78], [10.451, 2.473, 1.555], [6.338, 2.317, 5.267], [1.543, 2.989, 6.627], [6.546, 6.111, 0.441], [9.764, 7.649, 7.891]], "Zn": [[6.355, 4.204, 8.252], [7.315, 10.091, 6.476], [5.177, 5.429, 3.269], [6.058, 2.66, 2.09], [6.957, 10.317, 2.25], [4.279, 4.773, 6.037], [3.603, 6.513, 10.261], [7.738, 7.593, 3.482], [9.144, 9.593, 0.111], [5.196, 7.859, 5.443], [2.908, 1.036, 0.403], [9.305, 4.363, 8.493], [1.695, 0.621, 3.504], [9.743, 9.834, 3.236], [2.066, 5.852, 1.866], [2.234, 6.306, 7.227]]}}, "structure_relaxed_by_dft": {"cubic_cell_side_angstrom": 10.553, "positions_angstrom": {"Ga": [[4.459, 8.127, 2.582], [5.559, 7.123, 7.923], [1.559, 4.029, 9.51], [4.394, 3.498, 0.003], [4.693, 0.157, 3.968], [0.451, 1.222, 9.249], [8.181, 4.784, 2.948], [6.085, 9.545, 9.468], [1.527, 8.779, 1.412], [9.927, 5.682, 5.465]], "O": [[9.457, 1.416, 10.522], [3.891, 2.069, 9.499], [8.057, 5.38, 9.936], [3.96, 9.08, 4.514], [1.768, 10.542, 9.628], [6.322, 8.433, 6.838], [9.208, 7.901, 9.756], [3.3, 5.096, 2.961], [0.837, 6.777, 5.618], [10.039, 0.028, 8.192], [2.656, 8.174, 0.076], [0.774, 9.571, 4.42], [9.178, 5.882, 7.175], [1.078, 7.487, 8.368], [1.222, 2.627, 3.036], [3.333, 1.349, 4.186], [9.444, 1.372, 2.953], [4.06, 2.642, 1.664], [6.338, 2.545, 0.211], [3.739, 7.226, 8.385], [2.268, 10.474, 1.843], [4.371, 9.949, 8.768], [2.562, 1.346, 7.134], [5.372, 2.883, 7.023], [6.546, 4.643, 2.058], [2.67, 3.883, 5.304], [3.541, 6.716, 5.685], [5.09, 9.815, 2.278], [6.713, 0.384, 8.331], [5.415, 0.521, 5.844], [6.287, 7.715, 9.557], [9.257, 8.889, 6.397], [10.345, 9.461, 1.491], [2.093, 9.217, 6.7], [8.775, 6.084, 4.116], [0.083, 5.095, 9.68], [6.217, 1.319, 3.432], [7.874, 3.481, 4.301], [0.47, 1.396, 5.562], [2.346, 4.458, 7.846], [5.124, 3.727, 4.379], [7.916, 3.058, 8.295], [2.568, 7.78, 2.802], [8.05, 1.282, 5.793], [4.847, 6.85, 1.234], [5.313, 4.951, 9.798], [5.783, 5.57, 7.003], [7.932, 9.453, 3.66], [2.819, 4.752, 0.143], [10.39, 3.881, 5.602], [8.04, 6.827, 1.642], [7.278, 10.285, 0.248], [0.359, 2.827, 8.267], [5.783, 7.193, 3.703], [0.568, 6.871, 1.48], [1.285, 2.45, 0.117], [9.527, 4.267, 1.75]], "Sn": [[7.628, 1.635, 9.641], [2.544, 8.913, 8.758], [9.612, 6.202, 0.433], [4.445, 1.179, 7.697], [0.34, 10.155, 6.43], [2.221, 8.043, 4.838], [3.166, 3.198, 3.46], [9.428, 2.306, 4.758], [10.43, 2.479, 1.553], [6.334, 2.319, 5.258], [1.542, 2.981, 6.614], [6.534, 6.104, 0.437], [9.732, 7.635, 7.886]], "Zn": [[6.358, 4.206, 8.239], [7.335, 10.067, 6.439], [5.163, 5.427, 3.266], [6.037, 2.664, 2.09], [6.954, 10.319, 2.247], [4.286, 4.747, 6.04], [3.609, 6.485, 10.228], [7.73, 7.599, 3.493], [9.144, 9.604, 0.084], [5.194, 7.843, 5.438], [2.934, 1.028, 0.428], [9.296, 4.344, 8.483], [1.682, 0.611, 3.519], [9.722, 9.823, 3.235], [2.071, 5.856, 1.841], [2.231, 6.286, 7.216]]}}, "run_times": ["melt and quench on the learned potential PET-MAD-S 1.6 (with VASP's single points, to correct its pressure), 6 runs (96 to 101 atoms): 2,144 to 2,840 s each on 16 vCPUs (AMD EPYC, Intel Xeon).", "r²SCAN+rVV10 relaxation in VASP, 6 runs (96 to 101 atoms): 731 to 6,831 s each on 16 vCPUs (AMD EPYC, Intel Xeon).", "r²SCAN response to a field in VASP, 4 runs (96 to 101 atoms): 1,257 to 3,035 s each on 16 vCPUs (AMD EPYC, Intel Xeon).", "r²SCAN+rVV10 force constants in VASP, 4 runs (96 to 101 atoms): 1,535 to 2,644 s each on 16 vCPUs (AMD EPYC, Intel Xeon).", "r²SCAN+rVV10 elastic constants in VASP, 6 runs (96 to 101 atoms): 2,617 to 3,182 s each on 16 vCPUs (AMD EPYC).", "HSE06 levels in VASP, 4 runs (96 to 101 atoms): 271 to 353 s each on 16 vCPUs (AMD EPYC, Intel Xeon).", "r²SCAN optical spectrum in VASP, 4 runs (96 to 101 atoms): 1,109 to 2,134 s each on 16 vCPUs (AMD EPYC, Intel Xeon)."]}